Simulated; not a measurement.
{"formula": "LaMgIr2Ga2", "space_group": "P-3m1", "property": "relaxed structure and formation energy", "method": {"name": "r²SCAN", "program": "our DFT code", "known_error": "On alloys and other crystals with few anions or none in our tests, it missed measured formation enthalpies by 0.05 eV per atom and volumes by 1.5% on average. Its competing phases and elements may have used any of our builds. Put on one zero, their energies agreed within 0.13 meV per atom in nine of ten, but about one magnetic run in fifty ended in another state."}, "notes": ["A learned potential took the relaxation's first steps, and DFT finished it. No distortion of lower symmetry was looked for, except any that an order of spins or orbitals brings, so the crystal may be unstable against one.", "The values with spin–orbit coupling rest on a further run, with no atom moved. All the others leave it out. In our tests on six compounds, our DFT code and VASP differed by 0.01 eV per atom on average in the coupling's effect on the formation energy.", "The hull is built from a list of measured and predicted phases of these elements, in the same method. Most of those were relaxed by a learned potential and then loosely by DFT, which in a few left the potential's cell as it was.", "In our tests the cohesive energies of 22 transition metals missed by 0.4 eV per atom on average, and a compound carries its elements' errors in proportion.", "The states at the Fermi level are averaged over about 0.1 eV.", "The formation energy is relative to double hcp La, hcp Mg, fcc Ir and α-Ga.", "Our list of phases has no other structure of this formula, so none was compared."], "structure": {"cell": {"a": 4.344, "c": 6.997}, "sites": [["La", "1a", 0, 0, 0], ["Mg", "1b", 0, 0, 0.5], ["Ir", "2d", "1/3", "2/3", 0.3023], ["Ga", "2d", "1/3", "2/3", 0.6856]], "relaxed_in": "r²SCAN", "before_relaxation": {"source": "a calculated one from the Alexandria database", "space_group": "P-3m1", "cell": {"a": 4.388, "c": 6.961}, "sites": [["La", "1a", 0, 0, 0], ["Mg", "1b", 0, 0, 0.5], ["Ir", "2d", "1/3", "2/3", 0.2972], ["Ga", "2d", "1/3", "2/3", 0.6881]]}}, "values": {"formation_energy_eV_per_atom": -0.723, "energy_above_hull_meV_per_atom": 2, "cohesive_energy_eV_per_atom": 4.98, "band_gap_eV": 0.0, "states_at_fermi_level_per_eV_per_atom": 0.32, "unenhanced_sommerfeld_coefficient_mJ_per_K2_per_mol_of_atoms": 0.76, "density_g_per_cm3": 9.98, "volume_Å3_per_atom": 19.06, "magnetic_order": "none", "formation_energy_with_spin_orbit_eV_per_atom": -0.707, "band_gap_with_spin_orbit_eV": 0.0, "states_at_fermi_level_with_spin_orbit_per_eV_per_atom": 0.34, "dimensions_of_bonding": 3, "is_polar": false, "nearest_neighbours_Å": {"Ir–Ga": 2.51, "Mg–Ga": 2.82, "La–Ir": 3.28}, "neighbours": {"La": "6 Ir at 3.28 Å, 6 Ga at 3.34 Å and 2 Mg at 3.50 Å", "Mg": "6 Ga at 2.82 Å, 6 Ir at 2.86 Å and 2 La at 3.50 Å", "Ir": "4 Ga (3 at 2.51 and 1 at 2.68 Å), 3 Mg at 2.86 Å and 3 La at 3.28 Å", "Ga": "4 Ir (3 at 2.51 and 1 at 2.68 Å), 3 Mg at 2.82 Å and 3 La at 3.34 Å"}, "shortest_distances_of_other_pairs_Å": {"Ga–Ga": 3.61, "Ir–Ir": 3.73}, "lowest_mixture_of_other_formulas": [{"formula": "LaIr2Ga2", "space_group": "P4/nmm", "share_of_atoms": 0.417, "formation_energy_eV_per_atom": -0.823, "structure_is_from": "OQMD"}, {"formula": "Mg2IrGa", "space_group": "P6_3/mmc", "share_of_atoms": 0.333, "formation_energy_eV_per_atom": -0.508, "structure_is_from": "Alexandria"}, {"formula": "LaIrGa", "space_group": "Pnma", "share_of_atoms": 0.25, "formation_energy_eV_per_atom": -0.853, "structure_is_by_analogy": true}], "energy_above_that_mixture_meV_per_atom": 2}, "notes_on_the_results": {"notes": ["No lower state came from starting with parallel spins."]}, "run_times": {"relaxation_and_ground_state": ["The learned potential PET-MAD, first guess at the structure, which DFT may not use (6 atoms): 11 s on 4 vCPUs (AMD EPYC).", "Our DFT code, r²SCAN single point, 5 runs (6 atoms): from 6 s (108 k-points, spin-polarised) to 12 s (972 k-points) on 4 vCPUs (AMD EPYC), summing to 44 s.", "Our DFT code, r²SCAN relaxation (6 atoms, 450 k-points, 6 steps): 19 s on 4 vCPUs (AMD EPYC).", "Our DFT code, r²SCAN single point with band energies (6 atoms, 450 k-points, bands at 254 k-points): 23 s on 4 vCPUs (AMD EPYC).", "Our DFT code, r²SCAN single point with density of states (6 atoms, 240 k-points, 1,920-point k-mesh for the density of states): 13 s on 4 vCPUs (AMD EPYC).", "Our DFT code, r²SCAN+SOC single point with density of states (6 atoms, 240 k-points, 1,920-point k-mesh for the density of states): 11 s on 16 vCPUs (AMD EPYC).", "Together these used 10 vCPU-minutes."]}}